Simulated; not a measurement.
{"formula": "Na2PdSe2", "space_group": "Cmc2_1", "property": "electric field gradients and quadrupole couplings", "method": {"name": "r²SCAN", "program": "dft", "known_error": "In our tests on 74 crystals, 83 quadrupole couplings of various elements lay typically 10% from the measured ones, and within 25% four times in five, though small ones can be far off."}, "notes": ["The gradients are for atoms at rest. Vzz is the tensor's principal value of largest size. A coupling is the size of eQVzz/h, for the isotope's tabulated quadrupole moment Q (Stone, IAEA, INDC(NDS)-0833, 2021). A site's number counts its element's sites in the structure's order."], "caution": "Some of these results are doubtful; see the notes after them.", "structure": {"cell": {"a": 3.711, "b": 10.707, "c": 11.319}, "sites": [["Na", "4a", 0, 0.0634, 0], ["Na", "4a", 0, 0.3242, 0.2205], ["Pd", "4a", 0, 0.3648, 0.8788], ["Se", "4a", 0, 0.0468, 0.2592], ["Se", "4a", 0, 0.2225, 0.4998]], "relaxed_in": "r²SCAN", "starting_structure": "a calculated one from the Materials Project"}, "values": {"sites": {"Na1": {"Vzz_1e21_V_per_m2": 0.64, "asymmetry": 0.81, "Vzz_axis": "along a", "isotope": "23Na", "quadrupole_coupling_size_MHz": 1.61, "highest_NQR_line_MHz": 0.887}, "Na2": {"Vzz_1e21_V_per_m2": -0.42, "asymmetry": 0.24, "Vzz_axis": "along b (towards a neighbouring Se)", "isotope": "23Na", "quadrupole_coupling_size_MHz": 1.05, "highest_NQR_line_MHz": 0.528}, "Pd": {"Vzz_1e21_V_per_m2": null}, "Se1": {"Vzz_1e21_V_per_m2": -20.0, "asymmetry": 0.14}, "Se2": {"Vzz_1e21_V_per_m2": -18.6, "asymmetry": 0.08}}}, "ground_state": {"method": "r²SCAN", "program": "dft", "energy_above_hull_meV_per_atom": 0, "magnetic_order": "none"}, "notes_on_the_results": {"notes": ["In 10²¹ V/m², Vzz comes out as −3.51 (asymmetry 0.51) at Pd. That isn't given as a value, since it's what is left of large parts that cancel, on which our codes have disagreed.", "Where the asymmetry is near 1, Vzz's sign and axis say little.", "The remaining notes are on the crystal's structure and ground state.", "An estimate puts this formula's other structure higher. It rests on a stored DFT result in the DFT code's r²SCAN+rVV10, shifted by a fit to the scale of the DFT code's r²SCAN. Only the shift depends on a structure that a learned potential relaxed.", "At its size, the gap in r²SCAN is typically 20 to 40% too narrow, by our tests, and can be under half the real one."]}, "run_times": {"this_property": ["r²SCAN single point with electric field gradients (10 atoms, 180 k-points): 23 s on 4 vCPUs (AMD EPYC)."]}}